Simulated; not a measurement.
{"title": "On CoCl₂(10-14) with one added CoCl₂ unit, one Co atom takes 2 CH₃CN", "sort": "ligand addition", "process": "A model of a step in thermal atomic layer etching. Materials and reagents are varied systematically, so this pair needn't be a known or workable etch.", "surface": "CoCl₂(10-14) with one added CoCl₂ unit. The reacting atom is the added Co. As prepared it has 4 Cl as neighbours, of which 1 Cl is terminal. But the starting surface here is a rebuilt form that a search found, 0.15 eV below the prepared one in r²SCAN+rVV10, in which the Co atom has moved 2.9 Å and has 4 Cl as neighbours.", "notation": "Each energy is that of its equation's right side less the left, so it's negative where energy is released. What isn't in square brackets is a gas.", "series": [{"series": "On chlorides, heavier halides and chlorinated surfaces, a metal atom takes 2 CH₃CN", "what_changes": "the surface", "here": "CoCl₂(10-14) with one added CoCl₂ unit"}, {"series": "On CoCl₂(10-14) with one added CoCl₂ unit, one Co atom takes 2 of a neutral base", "what_changes": "the ligand", "here": "CH₃CN"}, {"series": "On CoCl₂(10-14) with one added CoCl₂ unit, one Co atom takes one CH₃CN after another", "what_changes": "their number", "here": 2}], "method": {"slab": "The slab was cut from the crystal, at r²SCAN+rVV10's lattice, as a stoichiometric and nonpolar one whose ending the learned potential PET-MAD chose. Both its sides were relaxed in r²SCAN+rVV10 before its lowest atoms were held. One formula unit was then put on top, in the lowest place that the potential found, as a model of a rough surface. Its ions start in high spin, all parallel. The searches for lower electronic states keep that order, and no Hubbard U is used. For this record DFT relaxed all but the 18 held atoms of the slab's 75 (Co₂₅Cl₅₀), in a periodic cell of 12.70 by 12.70 Å at 67° (1.49 nm²) that is 30 Å high.", "dft": "Plane-wave PAW DFT in our DFT code, with a cutoff of 570 eV (around which the plane waves fade out), the Γ point alone, Gaussian smearing of 0.02 eV and a dipole correction. Each gas is one molecule in a box, at the same cutoff. Structures were converged on r²SCAN+rVV10's own forces, to 0.03 eV/Å unless a doubt says otherwise, by our optimiser, in which a learned potential only chooses the next point. Each energy is then a single point with a search for lower electronic states, magnetic ones included. The values in HSE06-D3(BJ), rev-vdW-DF2, RPBE and ωB97M-V are such single points on r²SCAN+rVV10's structures, and not those methods' own minima or saddles. RPBE has no dispersion term, so can put a state that dispersion binds, as it does a large adsorbed molecule, far too high.", "search": "Each changed surface was searched with the potential PET-MAD-S 1.6, learned from r²SCAN without spin, with D3(BJ) added, in 144 to 480 relaxations from random starts, short hot dynamics, ligands placed anew and hops of anions. That potential was shown Mg in place of Co, and Zn for the reacting atom. The lowest forms were then annealed and ranked again by a second learned potential, for further starts. Only forms in which every ligand is whole and bonded to the reacting atom, and no other metal atom has moved by over 1.6 Å, were counted. Those counts include a deeper search, from new starts and with more moves of anions, for the surface with 2 CH₃CN on its Co atom and the surface without its Co atom and 2 Cl. The vacancy was also searched without the limit on moves, which gained 0.1 eV at most. More starts were then made from these states' forms and their relatives' (with other ligands, or more or fewer, on this slab or a like one), and most were first relaxed and ranked with a second learned potential. Such a start led DFT to the given form of [the starting surface]. This record's counts and times leave out that ranking, and the starts that weren't kept. Molecules' shapes and spins were searched with the learned potential OrbMol-v2. DFT relaxed the lowest one or few of each, and its own lowest is given. A lower form may exist.", "crystal": "The bulk crystal is CoCl₂ in the space group R-3m, relaxed in r²SCAN+rVV10, with a 7×7×7 mesh of k-points. It starts as a ferromagnet, and its largest moment in μB ends at 2.7 in HSE06-D3(BJ), 2.5 in RPBE, 2.5 in rev-vdW-DF2, 2.6 in r²SCAN+rVV10 and 2.7 in ωB97M-V."}, "known_errors": ["This sort of step hasn't been checked against measurements on surfaces.", "A search with twice the effort and another seed led DFT to a form of one of the changed surfaces over 0.1 eV lower in 11 of 46 repeated cases (by up to 1.33 eV). Those repeats were made without any deeper search. On halides, slabs with 1.5 to 2.1 times the atoms changed 12 cases' energies by 0.076 eV on average (2.1% of their mean size), and by at most 0.22. VASP, on the same structures and where it found the same total moments, changed 26 cases' energies by 0.035 eV on average (1.3% of their mean size), and by at most 0.18. A finer k-mesh changed 24 cases' energies by 0.007 eV on average (0.2% of their mean size), and by at most 0.08.", "With two or more ligands on the atom, one search alone can miss a far lower form. ", "Molecules and crystals passed our check of the changes between like cases, against measured or tabulated enthalpies, which include the vibrations that these energies lack. r²SCAN+rVV10's mean errors, with their shares of the enthalpies' mean size, were 0.17 eV (5%) for 19 sublimations of halides, 0.10 eV (9%) for 13 gaseous dimers and adducts, 0.31 eV (33%) for 9 gas reactions that each exchange two to four F for Cl (half of it from InF₃ alone) and 0.33 eV (35%) for 4 reactions that form gaseous acetylacetonates. In the first two groups its values mostly lie above the enthalpies. On r²SCAN+rVV10's structures the four shares were 4, 8, 50 and 52% in HSE06-D3(BJ); 11, 10, 39 and 46% in rev-vdW-DF2; 43, 42, 41 and 53% in RPBE; 4, 5, 35 and 24% in ωB97M-V.", "Energies are electronic ones, extrapolated to no smearing, with no zero-point, thermal or entropy terms and no spin–orbit coupling. They hold for this slab and coverage, and the slab's size wasn't varied for this case.", "These are differences between minima. No barrier was calculated, nor any decomposition of the ligands, and each gas is the one written molecule, though some would condense or form larger ones."], "values": [{"quantity": "energy to take up the last ligand", "definition": "[the surface with 1 CH₃CN on its Co atom] + CH₃CN → [the surface with 2 CH₃CN on its Co atom]", "eV": {"r²SCAN+rVV10": -0.73, "HSE06-D3(BJ)": -0.76, "rev-vdW-DF2": -0.55, "RPBE": 0.06, "ωB97M-V": -0.87}, "agreement": "The 4 methods with dispersion agree on the sign, and span 0.32 eV, or 44% of r²SCAN+rVV10's value. RPBE, without dispersion, has the opposite sign to r²SCAN+rVV10."}, {"quantity": "energy for the atom to leave with its ligands", "definition": "[the surface with 2 CH₃CN on its Co atom] → [the surface without its Co atom and 2 Cl] + CoCl₂(CH₃CN)₂", "eV": {"r²SCAN+rVV10": 1.85, "HSE06-D3(BJ)": 1.97, "rev-vdW-DF2": 1.51, "RPBE": -0.14, "ωB97M-V": 2.21}, "agreement": "The 4 methods with dispersion agree on the sign, and span 0.70 eV, or 38% of r²SCAN+rVV10's value. RPBE, without dispersion, has the opposite sign to r²SCAN+rVV10."}, {"quantity": "energy for the atom to leave as its plain halide", "definition": "[the starting surface] → [the surface without its Co atom and 2 Cl] + CoCl₂", "eV": {"r²SCAN+rVV10": 1.56, "HSE06-D3(BJ)": 1.38, "rev-vdW-DF2": 1.44, "RPBE": 0.37, "ωB97M-V": 1.33}, "agreement": "The 4 methods with dispersion agree on the sign, and span 0.23 eV, or 15% of r²SCAN+rVV10's value. RPBE, without dispersion, has the same sign as r²SCAN+rVV10."}, {"quantity": "energy of the whole removal from this site", "definition": "[the starting surface] + 2 CH₃CN → [the surface without its Co atom and 2 Cl] + CoCl₂(CH₃CN)₂", "eV": {"r²SCAN+rVV10": -0.41, "HSE06-D3(BJ)": -0.37, "rev-vdW-DF2": -0.34, "RPBE": -0.92, "ωB97M-V": -0.26}, "agreement": "The 4 methods with dispersion agree on the sign, and span 0.15 eV, or 37% of r²SCAN+rVV10's value. RPBE, without dispersion, has the same sign as r²SCAN+rVV10."}, {"quantity": "energy of the whole removal from the bulk crystal", "definition": "[one Co atom's share of the bulk crystal] + 2 CH₃CN → CoCl₂(CH₃CN)₂", "eV": {"r²SCAN+rVV10": 0.33, "HSE06-D3(BJ)": 0.6, "rev-vdW-DF2": 0.11, "RPBE": -0.52, "ωB97M-V": 0.78}, "agreement": "The 4 methods with dispersion agree on the sign, and span 0.67 eV, at least twice the size of r²SCAN+rVV10's value. RPBE, without dispersion, has the opposite sign to r²SCAN+rVV10."}], "notes": ["With 1 CH₃CN, the Co atom has moved 3.8 Å from its place in the rebuilt surface.", "With 2 CH₃CN, a form with a ligand on a neighbouring atom may lie lower.", "With 2 CH₃CN, the Co atom has moved 4.0 Å from its place in the rebuilt surface.", "In rev-vdW-DF2 a slab has next to no gap where r²SCAN+rVV10 gives it one, so those values are less sure.", "HSE06-D3(BJ)'s values are less sure, since the program warned of the starting surface, the surface with 1 CH₃CN on its Co atom, the surface with 2 CH₃CN on its Co atom and the surface without its Co atom and 2 Cl (dispersion reference change).", "D3's coefficients for Co switch near these structures, by a step of about 0.05 eV for each such atom, so HSE06-D3(BJ)'s values, and any that build on them, are less sure."], "states": {"about": "All of these are r²SCAN+rVV10's, unless a key names another method. An atom's number is its place in the cell, and a bonded neighbour is any atom within about 1.3 times the sum of the covalent radii. Atoms' moments are Hirshfeld's. A slab's gap and edges are those of the whole thin slab at its k-points, surface states and underside included, so they aren't the material's own. Where a molecule has no bound empty level, its LUMO is a state of its box. The dipole is the whole cell's, and is positive where its positive end is on top. Numbers differ from state to state. Positions are those of the reacting atom, its ligands and their bonded neighbours, or of the atoms around a vacancy, with the vacuum along +z.", "each": [{"state": "the starting surface", "formula": "Co₂₅Cl₅₀", "other_starts_relaxed_by_dft_lie_higher_by_eV": [0.15], "bonded_neighbours_Å": {"Co73": "Cl74 2.19, Cl75 2.19, Cl63 2.30, Cl45 2.39"}, "bonds_that_tie_it_to_the_surface_Å": {"Co73": [2.19, 2.19, 2.3, 2.39]}, "bader_charges_e": {"Co73": 1.1}, "moments_muB": {"cell": 75.0, "Co73": 2.51, "sizes on the other Co": "2.62 to 2.64"}, "gap_eV": {"r²SCAN+rVV10": 1.24, "HSE06-D3(BJ)": 3.71}, "band_edges_from_the_vacuum_eV": {"r²SCAN+rVV10": {"highest_filled": -6.59, "lowest_empty": -5.35}, "HSE06-D3(BJ)": {"highest_filled": -7.79, "lowest_empty": -4.08}}, "dipole_e_Å": -0.15, "positions_Å": "Cl45 9.24 -4.32 13.93; Cl63 7.39 -1.58 14.16; Co73 8.33 -3.00 15.70; Cl74 10.11 -1.91 16.36; Cl75 6.64 -4.23 16.36"}, {"state": "the surface with 1 CH₃CN on its Co atom", "formula": "Co₂₅C₂H₃NCl₅₀", "other_starts_relaxed_by_dft_lie_higher_by_eV": [0.39, 0.39, 0.4], "bonded_neighbours_Å": {"Co73": "N76 1.94, Cl53 2.22, Cl74 2.22, Cl62 2.29"}, "bonds_that_tie_it_to_the_surface_Å": {"Co73": [2.22, 2.22, 2.29]}, "ligands'_bonds_to_metal_atoms_Å": ["CH₃CN: N76–Co73 1.94"], "rise_from_its_starting_place_Å": 0.41, "bader_charges_e": {"Co73": 1.22, "N76": -1.39, "sum over the ligands": 0.05}, "moments_muB": {"cell": 75.0, "Co73": 2.57, "sizes on the other Co": "2.62 to 2.64"}, "gap_eV": {"r²SCAN+rVV10": 1.52, "HSE06-D3(BJ)": 3.86}, "dipole_e_Å": 0.58}, {"state": "the surface with 2 CH₃CN on its Co atom", "formula": "Co₂₅C₄H₆N₂Cl₅₀", "other_starts_relaxed_by_dft_lie_higher_by_eV": [0.0, 0.28, 0.29], "bonded_neighbours_Å": {"Co73": "N82 2.06, N76 2.06, Cl74 2.35, Cl75 2.35, Cl62 2.35"}, "bonds_that_tie_it_to_the_surface_Å": {"Co73": [2.35, 2.35, 2.35]}, "ligands'_bonds_to_metal_atoms_Å": ["CH₃CN: N76–Co73 2.06", "CH₃CN: N82–Co73 2.06"], "rise_from_its_starting_place_Å": 0.52, "bader_charges_e": {"Co73": 1.3, "N76": -1.37, "N82": -1.37, "sum over the ligands": 0.1}, "moments_muB": {"cell": 75.0, "Co73": 2.63, "sizes on the other Co": "2.62 to 2.64"}, "gap_eV": {"r²SCAN+rVV10": 1.42, "HSE06-D3(BJ)": 3.85}, "band_edges_from_the_vacuum_eV": {"r²SCAN+rVV10": {"highest_filled": -5.61, "lowest_empty": -4.19}, "HSE06-D3(BJ)": {"highest_filled": -6.67, "lowest_empty": -2.82}}, "dipole_e_Å": 0.79, "positions_Å": "Cl62 10.25 0.49 13.88; Co73 10.32 0.38 16.23; Cl74 9.79 -1.90 16.31; Cl75 12.64 -0.01 16.31; N76 10.78 2.35 16.60; C77 11.39 3.33 16.65; C78 12.19 4.52 16.74; H79 11.56 5.41 16.70; H80 12.75 4.51 17.68; H81 12.88 4.54 15.90; N82 8.33 0.72 16.60; C83 7.20 0.54 16.66; C84 5.79 0.26 16.74; H85 5.50 -0.34 15.88; H86 5.58 -0.28 17.66; H87 5.21 1.19 16.72"}, {"state": "CH₃CN", "formula": "C₂H₃N", "bader_charges_e": {"N1": -1.26}}, {"state": "the surface without its Co atom and 2 Cl", "formula": "Co₂₄Cl₄₈", "other_starts_relaxed_by_dft_lie_higher_by_eV": [1.27], "bonded_neighbours_Å": {"Cl62": "Co15 2.32, Co17 2.32", "Cl45": "Co7 2.42, Co17 2.49, Co15 2.49", "Co17": "Cl62 2.32, Cl63 2.32, Cl47 2.35, Cl49 2.49, Cl45 2.49", "Co15": "Cl62 2.32, Cl72 2.32, Cl44 2.35, Cl60 2.49, Cl45 2.49", "Cl72": "Co10 2.32, Co15 2.32", "Co10": "Cl61 2.32, Cl72 2.32, Cl58 2.35, Cl60 2.49, Cl59 2.49"}, "moments_muB": {"cell": 72.0, "sizes on the other Co": "2.62 to 2.64"}, "gap_eV": {"r²SCAN+rVV10": 1.56, "HSE06-D3(BJ)": 3.9}, "dipole_e_Å": 0.01, "positions_Å": "Co10 17.50 11.90 13.64; Co15 14.56 9.95 13.64; Co17 11.62 8.00 13.64; Cl45 14.06 7.51 13.74; Cl62 12.31 10.15 14.15; Cl72 15.25 12.10 14.15"}, {"state": "CoCl₂(CH₃CN)₂", "formula": "CoC₄H₆N₂Cl₂", "other_starts_relaxed_by_dft_lie_higher_by_eV": [0.36], "bonded_neighbours_Å": {"Co1": "N10 1.96, N4 1.96, Cl3 2.18, Cl2 2.18"}, "bader_charges_e": {"Co1": 1.27, "Cl2": -0.66, "Cl3": -0.66, "N4": -1.35, "N10": -1.35}, "moments_muB": {"molecule": 3.0, "Co1": 2.53, "Cl2": 0.18, "Cl3": 0.18}, "homo_lumo_gap_eV": {"r²SCAN+rVV10": 1.61, "HSE06-D3(BJ)": 3.69}, "positions_Å": "Co1 8.16 10.16 9.92; Cl2 9.12 10.44 11.86; Cl3 6.50 8.79 9.67; N4 7.51 11.93 9.38; C5 6.98 12.94 9.24; C6 6.32 14.21 9.08; H7 6.67 14.91 9.84; H8 6.52 14.62 8.09; H9 5.24 14.07 9.19; N10 9.57 9.57 8.69; C11 10.40 9.04 8.10; C12 11.44 8.36 7.37; H13 12.33 8.29 7.99; H14 11.11 7.36 7.10; H15 11.68 8.91 6.46"}, {"state": "CoCl₂", "formula": "CoCl₂", "bonded_neighbours_Å": {"Co1": "Cl2 2.06, Cl3 2.06"}, "bader_charges_e": {"Co1": 1.06, "Cl3": -0.53}, "moments_muB": {"molecule": 3.0, "Co1": 2.58, "Cl2": 0.21, "Cl3": 0.21}}]}, "run_times": ["r²SCAN+rVV10 relaxation in our DFT code, with the learned potential PET-MAD choosing the steps, 15 runs (72 to 87 atoms): 349 to 2,364 s each on 16 vCPUs (AMD EPYC, AMD EPYC 9755, Intel Xeon).", "r²SCAN+rVV10 single point in our DFT code, with a search for lower electronic states, 15 runs (72 to 87 atoms): 265 to 940 s each on 16 vCPUs (AMD EPYC, AMD EPYC 9755, Intel Xeon, Intel Xeon 6975P-C).", "search for low forms with the learned potential PET-MAD and D3(BJ), 7 runs (72 to 87 atoms): 703 to 2,215 s each on 16 vCPUs (AMD EPYC, Intel Xeon).", "search for low forms with the learned potential PET-MAD and D3(BJ) (75 atoms): 936 s on 32 vCPUs (AMD EPYC).", "rev-vdW-DF2 single point in our DFT code, with a search for lower electronic states, 5 runs (72 to 87 atoms): 110 to 640 s each on 16 vCPUs (AMD EPYC, AMD EPYC 9755, Intel Xeon).", "RPBE single point in our DFT code, with a search for lower electronic states, 5 runs (72 to 87 atoms): 76 to 564 s each on 16 vCPUs (AMD EPYC, AMD EPYC 9755, Intel Xeon 6975P-C).", "HSE06-D3(BJ) single point in our DFT code, with a search for lower electronic states, 5 runs (72 to 87 atoms): 45 to 123 s each on one H100.", "ωB97M-V single point in our DFT code, with a search for lower electronic states, 4 runs (72 to 87 atoms): 131 to 262 s each on one H100.", "anneals by molecular dynamics, and relaxations with a learned potential, and not DFT, 4 runs (72 to 87 atoms): 70 to 110 s each on one shared H100.", "search for a molecule's low forms with the learned potential OrbMol-v2, 3 runs (3 to 15 atoms): 11 to 70 s each on 8 vCPUs (AMD EPYC).", "r²SCAN+rVV10 relaxation of a molecule in our DFT code, with the learned potential OrbMol-v2 choosing the steps, 4 runs (3 to 15 atoms): 18 to 467 s each on 16 vCPUs (AMD EPYC, Intel Xeon).", "r²SCAN+rVV10 single point of a molecule in our DFT code, with a search for lower electronic states, 2 runs (3 to 6 atoms): 62 to 79 s each on 8 vCPUs (AMD EPYC, Intel Xeon).", "rev-vdW-DF2 single point of a molecule in our DFT code, with a search for lower electronic states, 2 runs (3 to 6 atoms): 24 to 40 s each on 8 vCPUs (AMD EPYC).", "RPBE single point of a molecule in our DFT code, with a search for lower electronic states, 2 runs (3 to 6 atoms): 12 to 25 s each on 8 vCPUs (AMD EPYC).", "HSE06-D3(BJ) single point of a molecule in our DFT code, with a search for lower electronic states (6 atoms): 26 s on 8 vCPUs (AMD EPYC).", "a run of our DFT code that needed more memory (6 atoms): 226 s on 8 vCPUs (Intel Xeon).", "ωB97M-V single point of a molecule in our DFT code, with a search for lower electronic states (6 atoms): 77 s on 16 vCPUs (AMD EPYC).", "ωB97M-V single point in our DFT code, with a search for lower electronic states (72 atoms): 126 s on one H200.", "r²SCAN+rVV10 single point of a molecule in our DFT code, with a search for lower electronic states, 2 runs (15 atoms): 126 to 182 s each on 16 vCPUs (AMD EPYC, Intel Xeon).", "rev-vdW-DF2 single point of a molecule in our DFT code, with a search for lower electronic states (15 atoms): 144 s on 16 vCPUs (Intel Xeon).", "RPBE single point of a molecule in our DFT code, with a search for lower electronic states (15 atoms): 45 s on 16 vCPUs (Intel Xeon).", "HSE06-D3(BJ) single point of a molecule in our DFT code, with a search for lower electronic states (15 atoms): 110 s on 16 vCPUs (AMD EPYC).", "a run of our DFT code that needed more memory (15 atoms): 246 s on 16 vCPUs (AMD EPYC).", "ωB97M-V single point of a molecule in our DFT code, with a search for lower electronic states (15 atoms): 269 s on 32 vCPUs (AMD EPYC).", "HSE06-D3(BJ) single point of a molecule in our DFT code, with a search for lower electronic states (3 atoms): 17 s on one H200.", "ωB97M-V single point of a molecule in our DFT code, with a search for lower electronic states (3 atoms): 27 s on one H200.", "r²SCAN+rVV10 single point of the bulk crystal in our DFT code, with a search for lower electronic states (3 atoms): 8 s on 16 vCPUs (AMD EPYC).", "rev-vdW-DF2 single point of the bulk crystal in our DFT code, with a search for lower electronic states (3 atoms): 6 s on 16 vCPUs (AMD EPYC).", "RPBE single point of the bulk crystal in our DFT code, with a search for lower electronic states (3 atoms): 6 s on 16 vCPUs (AMD EPYC).", "HSE06-D3(BJ) single point of the bulk crystal in our DFT code, with a search for lower electronic states (3 atoms): 100 s on 16 vCPUs (AMD EPYC).", "ωB97M-V single point of the bulk crystal in our DFT code, with a search for lower electronic states (3 atoms): 30 s on one H200."]}